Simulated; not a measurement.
{"material": "amorphous Hf₇₉Zr₁₄Ta₇ oxide", "family": "amorphous high-κ oxides", "design": {"base": "Hf", "second": "Zr", "second_percent": 14, "third": "Ta", "third_percent": 7, "fourth": null, "fourth_percent": 0, "nitrogen": 0}, "nominal_atomic_percent": {"Hf": 26.03, "O": 67.05, "Ta": 2.31, "Zr": 4.61}, "method": "One cell of this glass, which learned potentials quenched from the melt and DFT then relaxed. One cell's values scatter about the glass's. Springs kept the hot anions from pairing. So fast a quench leaves more disorder than a real glass has, and the composition may really crystallise or unmix. VASP then calculated the cells in r²SCAN+rVV10 at one k-point, without spin. A cell counts as relaxed if no force is over 0.15 eV/Å. A learned potential proposes how the ions follow a strain or a field, and directions in which it slides are pinned. That can leave one cell's modulus a fifth too high. The moduli are Voigt's averages, an upper bound. Neighbours are counted within 1.32 times the cation's usual distance to its three nearest anions, and their means are over the cations. The mean bond length averages each kind of bond's median. The formation energy is from the elements' crystals and molecules, whose runs had their own cutoff and k-meshes, with no correction. The electrons' responses are plain r²SCAN's. The spectrum is of independent electrons on a finer mesh, with the empty bands raised by HSE06's shift. Tauc's line is fitted where α is 30,000 to 200,000 per cm, and no gap is given where it ends well below the cells' lowest transitions. The index is at 633 nm, from ε∞ in a finite field, with that spectrum's dispersion.", "check_against_measurements": {"summary": "Against measurements on dense films and bulk glasses of oxides and oxynitrides, this method's mean error, and its root-mean-square error in a change, were: density 1% low and 5% (45 cases); Young's modulus 18% low and 21% (29 cases); index 1% high and 3% (34 cases); dielectric constant κ 3% low and 37% (76 cases); Tauc gap 13% low and 23% (31 cases, and 1 with no value). Over amorphous materials of all sorts, they were 1% high and 2% for 50 bond lengths, and 1% high and 13% for 53 coordination numbers. No formation energy or thermal conductivity was compared.", "properties": {"density": {"bar": "met", "least_change_taken_as_resolved": "12%"}, "Young's modulus": {"bar": "missed, with an error in a change of 21% (23% among films), against a bar of 11% and 64% for predicting no change", "least_change_taken_as_resolved": "26%"}, "refractive index": {"bar": "missed, with an error in a change of 4.1% among films, against a bar of 3.5% and 19% for predicting no change", "least_change_taken_as_resolved": "7%"}, "dielectric constant κ": {"bar": "missed, with an error in a change of 37% (45% among films), against a bar of 15% and 90% for predicting no change", "least_change_taken_as_resolved": "57%"}, "Tauc gap": {"bar": "missed, with an error in a change of 23%, against a bar of 9% and 39% for predicting no change", "least_change_taken_as_resolved": "26%"}, "mean bond length": {"bar": "missed, with an error in a change of 2.7% among films, against a bar of 2% and 22% for predicting no change", "least_change_taken_as_resolved": "4%"}, "mean coordination number": {"bar": "missed, with an error in a change of 13% (15% among films), against a bar of 10% and 69% for predicting no change", "least_change_taken_as_resolved": "17%"}}}, "atoms_in_the_cell": {"Hf": 25, "O": 68, "Ta": 4, "Zr": 4}, "density_g_per_cm3": 8.904, "youngs_modulus_gpa": 119.169, "mean_coordination": 6.333, "mean_bond_length_angstrom": 2.099, "formation_energy_ev_per_atom": -3.609, "bulk_modulus_gpa": 115.666, "shear_modulus_gpa": 44.858, "failures": [], "structure_from_the_learned_potential": {"cubic_cell_side_angstrom": 10.766, "positions_angstrom": {"Hf": [[3.614, 2.896, 4.312], [1.84, 0.661, 7.256], [7.424, 1.122, 4.651], [7.733, 0.085, 8.171], [5.123, 1.662, 7.056], [5.178, 6.14, 3.596], [4.83, 7.882, 0.867], [7.142, 8.602, 5.138], [7.945, 8.527, 1.687], [2.4, 6.292, 5.989], [10.388, 2.508, 4.71], [2.835, 3.612, 8.052], [1.86, 9.327, 9.922], [10.226, 3.833, 0.278], [0.22, 6.87, 0.029], [2.379, 7.964, 2.907], [0.388, 10.328, 4.087], [10.354, 8.313, 7.543], [5.106, 5.565, 8.666], [8.092, 3.746, 2.482], [4.344, 0.416, 10.07], [1.23, 4.593, 3.064], [4.383, 8.996, 7.529], [7.504, 3.437, 8.438], [2.079, 1.593, 1.723]], "O": [[3.022, 10.296, 8.557], [2.625, 0.231, 0.337], [5.703, 10.639, 8.275], [0.496, 2.051, 0.347], [3.934, 1.85, 8.679], [5.791, 7.5, 8.244], [5.057, 6.116, 10.666], [1.547, 2.615, 3.755], [7.0, 5.071, 3.453], [0.497, 0.49, 2.294], [9.389, 0.753, 4.276], [3.681, 4.375, 9.705], [4.042, 8.94, 10.112], [8.414, 4.626, 7.032], [8.487, 8.916, 8.357], [7.743, 10.257, 6.168], [10.565, 3.706, 6.229], [8.573, 10.372, 1.433], [2.583, 4.63, 4.681], [0.244, 8.522, 3.058], [4.043, 9.085, 2.422], [0.583, 5.465, 1.402], [5.617, 3.68, 7.735], [6.706, 8.311, 0.051], [7.087, 5.306, 9.19], [3.848, 5.408, 7.123], [9.584, 5.635, 4.096], [8.322, 3.121, 4.611], [4.556, 2.173, 0.58], [3.444, 2.695, 6.322], [1.221, 6.525, 3.975], [8.661, 7.323, 5.934], [10.235, 3.463, 2.801], [3.63, 7.132, 4.481], [8.545, 8.184, 3.604], [6.218, 7.527, 2.452], [8.665, 2.275, 0.813], [6.31, 6.635, 5.272], [3.549, 1.159, 3.155], [2.498, 3.648, 1.675], [0.135, 9.831, 0.01], [9.493, 3.529, 9.051], [2.322, 9.615, 4.183], [7.022, 1.863, 2.708], [9.495, 6.539, 8.495], [6.518, 10.159, 3.819], [0.391, 5.1, 9.749], [3.76, 6.382, 2.007], [6.373, 3.773, 1.032], [6.878, 1.859, 9.606], [9.103, 7.557, 0.348], [5.402, 1.641, 4.984], [8.791, 4.906, 1.01], [0.907, 7.736, 9.09], [7.325, 1.798, 6.997], [5.895, 0.052, 0.577], [1.839, 7.925, 0.812], [3.721, 0.111, 6.285], [0.596, 10.027, 8.024], [10.468, 9.08, 5.575], [2.846, 7.946, 7.062], [5.235, 9.008, 5.702], [0.823, 0.942, 5.554], [4.672, 4.165, 3.168], [1.477, 5.018, 7.53], [1.358, 2.298, 8.189], [0.303, 6.746, 6.308], [9.165, 0.604, 9.467]], "Ta": [[9.898, 0.564, 0.436], [10.351, 4.837, 7.843], [6.565, 1.805, 0.811], [10.223, 7.393, 4.507]], "Zr": [[4.371, 4.346, 0.936], [7.672, 7.285, 9.347], [4.362, 10.301, 4.201], [7.954, 5.384, 5.248]]}}, "structure_relaxed_by_dft": {"cubic_cell_side_angstrom": 10.738, "positions_angstrom": {"Hf": [[3.617, 2.874, 4.303], [1.838, 0.675, 7.22], [7.412, 1.114, 4.64], [7.72, 0.093, 8.16], [5.12, 1.66, 7.043], [5.15, 6.121, 3.597], [4.786, 7.866, 0.856], [7.118, 8.571, 5.134], [7.876, 8.543, 1.697], [2.394, 6.286, 5.981], [10.375, 2.507, 4.681], [2.829, 3.606, 8.026], [1.852, 9.302, 9.871], [10.221, 3.832, 0.301], [0.209, 6.885, 0.05], [2.361, 7.939, 2.893], [0.372, 10.289, 4.069], [10.318, 8.286, 7.52], [5.1, 5.55, 8.637], [8.078, 3.751, 2.465], [4.332, 0.423, 10.039], [1.246, 4.597, 3.058], [4.369, 8.979, 7.538], [7.502, 3.424, 8.428], [2.095, 1.593, 1.701]], "O": [[3.017, 10.302, 8.532], [2.613, 0.209, 0.329], [5.686, 10.616, 8.246], [0.512, 2.046, 0.333], [3.926, 1.86, 8.654], [5.783, 7.481, 8.225], [5.043, 6.098, 10.647], [1.568, 2.616, 3.732], [6.971, 5.066, 3.439], [0.507, 0.492, 2.28], [9.367, 0.748, 4.261], [3.682, 4.363, 9.673], [4.04, 8.903, 10.025], [8.406, 4.6, 7.024], [8.464, 8.895, 8.347], [7.733, 10.224, 6.153], [10.557, 3.701, 6.198], [8.557, 10.372, 1.45], [2.61, 4.622, 4.672], [0.235, 8.483, 3.024], [4.017, 9.065, 2.406], [0.577, 5.493, 1.428], [5.612, 3.663, 7.706], [6.657, 8.304, 0.063], [7.068, 5.286, 9.176], [3.844, 5.383, 7.091], [9.546, 5.596, 4.069], [8.304, 3.115, 4.591], [4.531, 2.154, 0.582], [3.422, 2.67, 6.306], [1.224, 6.509, 3.99], [8.629, 7.291, 5.921], [10.226, 3.457, 2.765], [3.613, 7.146, 4.473], [8.515, 8.14, 3.589], [6.162, 7.51, 2.461], [8.652, 2.28, 0.819], [6.279, 6.604, 5.272], [3.543, 1.145, 3.146], [2.474, 3.647, 1.636], [0.122, 9.773, 0.012], [9.478, 3.515, 9.047], [2.301, 9.588, 4.172], [7.012, 1.85, 2.708], [9.458, 6.518, 8.476], [6.517, 10.109, 3.795], [0.395, 5.111, 9.744], [3.723, 6.354, 2.016], [6.363, 3.748, 1.015], [6.859, 1.829, 9.577], [9.054, 7.567, 0.373], [5.395, 1.633, 4.977], [8.767, 4.915, 0.995], [0.886, 7.708, 9.063], [7.324, 1.794, 6.98], [5.87, 0.033, 0.595], [1.872, 7.909, 0.791], [3.706, 0.107, 6.265], [0.602, 9.999, 7.981], [10.438, 9.045, 5.554], [2.82, 7.938, 7.06], [5.227, 8.99, 5.703], [0.822, 0.951, 5.516], [4.665, 4.135, 3.141], [1.479, 5.026, 7.525], [1.338, 2.301, 8.172], [0.285, 6.71, 6.293], [9.156, 0.609, 9.444]], "Ta": [[9.896, 0.564, 0.445], [10.333, 4.826, 7.836], [6.561, 1.785, 0.818], [10.184, 7.353, 4.485]], "Zr": [[4.358, 4.334, 0.931], [7.66, 7.272, 9.354], [4.341, 10.252, 4.194], [7.919, 5.349, 5.239]]}}, "run_times": ["melt and quench on the learned potential PET-MAD-S 1.6 (with VASP's single points, to correct its pressure), 6 runs (97 to 101 atoms): 7,517 to 10,479 s each on 4 vCPUs (AMD EPYC).", "r²SCAN+rVV10 relaxation in VASP, 6 runs (97 to 101 atoms): 245 to 722 s each on 16 vCPUs (AMD EPYC, Intel Xeon).", "r²SCAN response to a field in VASP, 4 runs (97 to 100 atoms): 1,256 to 1,735 s each on 16 vCPUs (AMD EPYC, Intel Xeon).", "r²SCAN+rVV10 force constants in VASP, 4 runs (97 to 100 atoms): 619 to 984 s each on 16 vCPUs (AMD EPYC, Intel Xeon).", "r²SCAN+rVV10 elastic constants in VASP, 6 runs (97 to 101 atoms): 954 to 3,969 s each on 16 vCPUs (AMD EPYC).", "HSE06 levels in VASP, 4 runs (97 to 100 atoms): 184 to 336 s each on 16 vCPUs (AMD EPYC, Intel Xeon).", "r²SCAN optical spectrum in VASP, 4 runs (97 to 100 atoms): 634 to 1,009 s each on 16 vCPUs (AMD EPYC, Intel Xeon)."]}